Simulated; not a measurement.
{"formula": "LiClO4·H2O", "space_group": "C2/c", "property": "spin–orbit splittings at the band edges", "method": {"name": "r²SCAN with spin–orbit coupling", "program": "dft", "known_error": "In our tests on 11 semiconductors with no atom heavier than tellurium, r²SCAN's split-off energies were typically 5% under the measured ones (in Carrier and Wei, arXiv:cond-mat/0403409), while its gaps are usually too narrow, and its spin splittings have had only one test against measurement (Sakano et al., arXiv:1205.3005)."}, "notes": ["The bands, and so the gap, were made self-consistent with spin–orbit coupling, with no atom moved.", "The crystal has an inversion, which with time reversal keeps every level twofold, so no band's spins are split.", "Coordinates of k are in the reciprocal axes of the conventional cell.", "The remaining notes are on the crystal's structure and ground state.", "The gap in r²SCAN is typically 20 to 30% too narrow, by our tests."], "structure": {"cell": {"a": 14.248, "b": 5.31, "c": 10.289, "beta": 111.57}, "sites": [["Li", "4c", 0.25, 0.25, 0], ["Li", "4e", 0, 0.5706, 0.25], ["H", "8f", 0.0985, 0.451, 0.0169], ["H", "8f", 0.1409, 0.3575, 0.4392], ["Cl", "8f", 0.1297, 0.0497, 0.2086], ["O", "8f", 0.0668, 0.1689, 0.6566], ["O", "8f", 0.0696, 0.2766, 0.163], ["O", "8f", 0.1213, 0.4674, 0.9392], ["O", "8f", 0.1707, 0.0454, 0.3605], ["O", "8f", 0.2106, 0.0504, 0.1562]], "relaxed_in": "r²SCAN", "starting_structure": "a calculated one from the Materials Project"}, "values": {"r²SCAN_gap_without_the_coupling_eV": 6.7, "r²SCAN_gap_with_the_coupling_eV": 6.7, "valence_top_at": "near k = (0.63, 0, −0.31)", "conduction_bottom_at": "Γ", "valence_spin_splitting_meV": 0, "valence_spin_splitting_coefficient_α_eV_Å": 0, "conduction_spin_splitting_meV": 0, "conduction_spin_splitting_coefficient_α_eV_Å": 0}, "ground_state": {"method": "r²SCAN", "program": "dft", "energy_above_hull_meV_per_atom": 34, "magnetic_order": "none"}, "notes_on_the_results": {"notes": ["Without the coupling, neither edge is a threefold level that lies clear of the other bands, so no split-off energy is given."]}, "run_times": {"this_property": ["r²SCAN+SOC single point with band energies (36 atoms, 30 k-points, with a search for the band edges): 9.7 min on 16 vCPUs (Intel Xeon)."]}}